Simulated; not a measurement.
{"formula": "NaLa6FeI12", "space_group": "R-3", "property": "band gap", "method": {"name": "HSE06, without phonons or spin–orbit coupling, but for the values that name the coupling", "program": "dft", "known_error": "In our tests on 44 magnetic insulators of 3d metals, HSE06 missed the measured gap, mostly an edge of absorption, by 0.7 eV on average, and was usually too wide."}, "notes": ["Whether the gap is direct is judged in the zone of the magnetic cell, which is twice as large as the crystal's primitive cell and folds its bands.", "That is with the moments along c, and is only an estimate, since a magnet's band edges may be other states in the two methods.", "The remaining notes are on the crystal's structure and ground state.", "r²SCAN+rVV10 can choose the wrong magnetic order, or give one to a crystal that really has none.", "r²SCAN puts the magnetic metals Cr, Fe and Co too low in energy beside many of their compounds, so this crystal's energy above the hull may be too high."], "structure": {"cell": {"a": 16.058, "c": 10.98}, "sites": [["Na", "3a", 0, 0, 0], ["La", "18f", 0.0452, 0.1614, 0.3494], ["Fe", "3b", 0, 0, 0.5], ["I", "18f", 0.0186, 0.5876, 0.1652], ["I", "18f", 0.0514, 0.1832, 0.8363]], "relaxed_in": "r²SCAN+rVV10", "starting_structure": "a calculated one from the Open Quantum Materials Database"}, "values": {"band_gap_eV": 1.65, "gap_type": "indirect", "least_direct_gap_eV": 1.69, "band_gap_with_spin_orbit_eV": 1.62}, "ground_state": {"method": "r²SCAN+rVV10", "program": "dft", "energy_above_hull_meV_per_atom": 32, "band_gap_eV": 1.18, "band_gap_with_spin_orbit_eV": 1.14, "magnetic_order": "antiferromagnetic", "kind_of_order_is_decided_in_this_method": false}, "notes_on_the_results": {"notes": ["The gap with spin–orbit coupling is HSE06's, less the 0.03 eV that the coupling takes from the gap in r²SCAN+rVV10 on this structure."]}, "run_times": {"this_property": ["HSE06 single point with band energies, 2 runs (40 atoms, 4 k-points, bands at 2 k-points, spin-polarised): 1.7 to 1.8 min each on 32 vCPUs (AMD EPYC).", "PBEsol+U single point, 2 runs (40 atoms, 4 k-points, spin-polarised): 32 s each on 4 vCPUs (AMD EPYC).", "PBEsol+U search for the lowest filling of the orbitals (40 atoms, 4 k-points, spin-polarised, light settings): 3.6 min on 4 vCPUs (AMD EPYC).", "Together these used 2.2 vCPU-hours."]}}